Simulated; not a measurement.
{"formula": "Ru2TiAl", "space_group": "P4/mmm", "property": "optical response and colour of a metal", "method": {"name": "r²SCAN", "program": "dft", "known_error": "In our tests on 21 metals, its reflectance near 633 nm missed the measured one by 4 percentage points in the median, but by 19 to 28 in copper, TiN and AuAl₂, and in an earlier test by 38 in VN."}, "notes": ["The spectrum is that of independent particles, without local fields or spin–orbit coupling. The free electrons' damping isn't calculated, but taken as 0.1 eV. The transitions between bands are smeared by 0.1 eV, and their lifetimes, which would smooth peaks and dips, are left out.", "A reflectance is a flat surface's at normal incidence, and the colour is that of its mirror reflection in daylight. They and ε are means over polarisations. The film is free-standing and has that mean ε, and the sunlight is AM1.5G. The sphere is far smaller than the wavelength, and a value for a range is a mean over photon energy.", "The lowest plasmon is taken as the first energy at which ε₁ rises through zero with an ε₂ under 2, or under 5 if that zero is sharp. The strongest peak of energy loss can lie far higher. Over 8 eV ε₁ often grazes zero, so the plasmon can be many eV wide, and another zero could have counted. Its energy hasn't been tested against measurement."], "structure": {"cell": {"a": 3.035, "c": 6.015}, "sites": [["Ru", "2g", 0, 0, 0.2529], ["Ti", "1c", 0.5, 0.5, 0], ["Al", "1d", 0.5, 0.5, 0.5]], "relaxed_in": "r²SCAN", "starting_structure": "a calculated one from the Open Quantum Materials Database"}, "values": {"unscreened_plasma_energy_of_free_electrons_eV": 5.14, "least_unscreened_plasma_energy_over_polarisations_eV": 4.55, "polarisation_of_plasmon_and_onset": "across c", "lowest_plasmon_eV": 19.1, "interband_onset_eV": null, "reflectance_percent": {"450 nm": 56, "550 nm": 52, "633 nm": 46, "650 nm": 46}, "permittivity_at_633_nm": {"ε1": 18, "ε2": 16}, "interband_ε2": {"0.5 eV": 31, "0.75 eV": 17, "1 eV": 12, "1.25 eV": 9.0, "1.5 eV": 6.8, "2 eV": 16, "3 eV": 26, "5 eV": 12}, "colour_CIELAB": {"L*": 77, "a*": -2, "b*": -4, "C*": 5}, "sunlight_absorbed_by_an_opaque_piece_percent": 47, "daylight_through_a_10_nm_film_percent": 18, "width_of_hyperbolic_range_eV": 0.0, "absorption_of_a_small_sphere_in_water_um2_per_um3": {"400 to 700 nm": 7.2, "700 to 1350 nm": 7.4}, "mean_interband_ε2_from_800_to_2500_nm": 14}, "ground_state": {"method": "r²SCAN", "program": "dft", "energy_above_hull_meV_per_atom": 9, "magnetic_order": "none"}, "notes_on_the_results": {"notes": ["The free electrons' plasma energy is 5.14 eV (5.4 across c and 4.6 along c). The plasmon is given for light polarised across c, where the crystal conducts best. That polarisation's ε₁ first rises through zero at 1.25 eV, but with an ε₂ of 6.1 that is too damped to count as a plasmon. The lowest zero that is sharp, or has little loss, is the plasmon at 19.10 eV.", "Up to 8 eV, the mean ε₂ of the transitions between bands has a local peak of 28 at 2.7 eV. For light polarised across c, the ε₂ of the transitions between bands is already over 1 at 0.3 eV, the lowest energy that is looked at, so no onset is given. A clear window, in which it stays under 1 just above the plasmon, is looked for only where the plasmon lies under 5 eV.", "Between 0.5 and 5 eV, a small sphere of it in water absorbs with its most prominent peak at 1.20 eV, where its cross-section for each volume is 16 μm² per μm³ and ε is −2.6 + 6.3i for the polarisation that absorbs most. By 5 eV that cross-section has risen further, to 47. The sphere's plasmon needs ε₁ near −3.5 and a small ε₂.", "From 3.55 eV to 3.84 eV, ε₁ is negative for one polarisation and positive for another, and that is the widest of several such stretches. But to count as hyperbolic it has to be larger in size than ε₂ in both, and no such range is 0.05 eV wide. Within that stretch it comes nearest at 3.70 eV, where ε is −2.3 + 24i across c and 2.2 + 23i along c.", "The remaining notes are on the crystal's structure and ground state.", "The crystal lies 9 meV per atom above another structure of this formula, one from the Materials Project in space group Fm-3m."]}, "run_times": {"this_property": ["r²SCAN single point with independent-particle optics (4 atoms, 980 k-points, 245-point k-mesh for the optics, 57 bands, k·p interpolation between the k-points): 46 s on 4 vCPUs (Intel Xeon)."]}}